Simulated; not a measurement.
{"formula": "Hf4V2In5", "space_group": "P2/m", "property": "altermagnetism and spin splitting", "method": {"name": "r²SCAN", "program": "dft", "known_error": "Its classing of a given order agreed with a second analysis for all 137 antiferromagnets in our tests, so it is as sure as the calculated order and structure."}, "notes": ["These values belong to the calculated collinear order, which may well not be the real one, and another order would have others.", "The values leave out spin–orbit coupling.", "The remaining notes are on the crystal's structure and ground state.", "r²SCAN can give a metal moments that are too large, or that the real one lacks, and can choose the wrong order."], "structure": {"cell": {"a": 7.681, "b": 3.247, "c": 9.379, "beta": 95.3}, "sites": [["Hf", "2m", 0.269, 0, 0.5652], ["Hf", "2m", 0.3149, 0, 0.1418], ["V", "2n", 0.4318, 0.5, 0.3732], ["In", "1b", 0, 0.5, 0], ["In", "2n", 0.0495, 0.5, 0.3253], ["In", "2n", 0.3435, 0.5, 0.8591]], "relaxed_in": "r²SCAN", "starting_structure": "a calculated one from the Alexandria database"}, "values": {"is_altermagnet": false, "largest_spin_moment_within_a_sphere_μB": 1.71}, "ground_state": {"method": "r²SCAN", "program": "dft", "energy_above_hull_meV_per_atom": 42, "magnetic_order": "antiferromagnetic"}, "notes_on_the_results": {"notes": ["In the calculated order, spins are opposed in all of the V–V pairs at 2.51 Å and in all at 3.25 Å. The real crystal's pattern can be another.", "It isn't an altermagnet, since a translation takes one spin's atoms to the other's, which makes the two spins' bands the same at every k-point. None of the orders that were searched is one."]}}